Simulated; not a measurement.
{"formula": "Sm2Mo3O12", "space_group": "C2/c", "property": "electric field gradients and quadrupole couplings", "method": {"name": "r²SCAN", "program": "our DFT code", "known_error": "In our tests on 74 crystals, 83 quadrupole couplings of various elements lay typically 10% from the measured ones, and within 25% four times in five, though small ones can be far off."}, "notes": ["The gradients are for atoms at rest. Vzz is the tensor's principal value of largest size. A coupling is the size of eQVzz/h, for the isotope's tabulated quadrupole moment Q (Stone, IAEA, INDC(NDS)-0833, 2021). A site's number counts its element's sites in the structure's order.", "Any hyperfine field from the 4f moments of Sm is left out.", "The remaining notes are on the crystal's structure and ground state.", "Sm is calculated as trivalent, with its 4f electrons held in the core, so their moment and levels are left out. Its PAW file is pslibrary's, regenerated with an added f projector that was set by agreement with VASP.", "Sm's empty 4f level may really lie below the conduction band, and narrow the gap.", "The gap in r²SCAN is usually too narrow, unless a real 4f level lies inside it."], "caution": "Some of these results are doubtful; see the notes after them.", "structure": {"cell": {"a": 7.562, "b": 11.47, "c": 11.587, "beta": 108.93}, "sites": [["Sm", "8f", 0.1665, 0.1233, 0.0911], ["Mo", "4e", 0, 0.8709, 0.25], ["Mo", "8f", 0.1498, 0.3874, 0.5631], ["O", "8f", 0.0434, 0.4622, 0.9102], ["O", "8f", 0.0536, 0.2835, 0.4507], ["O", "8f", 0.1257, 0.2078, 0.8872], ["O", "8f", 0.1425, 0.0439, 0.4565], ["O", "8f", 0.167, 0.0408, 0.7193], ["O", "8f", 0.2415, 0.3123, 0.7026]], "relaxed_in": "r²SCAN", "starting_structure": "a calculated one from the Materials Project"}, "values": {"sites": {"Sm": {"Vzz_1e21_V_per_m2": null}, "Mo1": {"Vzz_1e21_V_per_m2": -8.42, "asymmetry": 0.59, "isotope": "95Mo", "quadrupole_coupling_size_MHz": 4.48, "highest_NQR_line_MHz": 1.27}, "Mo2": {"Vzz_1e21_V_per_m2": -11.4, "asymmetry": 0.73, "isotope": "95Mo", "quadrupole_coupling_size_MHz": 6.04, "highest_NQR_line_MHz": 1.67}, "O1": {"Vzz_1e21_V_per_m2": 3.03, "asymmetry": 0.1, "Vzz_axis": "towards a neighbouring Mo", "isotope": "17O", "quadrupole_coupling_size_MHz": 1.87, "highest_NQR_line_MHz": 0.561}, "O2": {"Vzz_1e21_V_per_m2": 2.48, "asymmetry": 0.62, "Vzz_axis": "towards a neighbouring Mo", "isotope": "17O", "quadrupole_coupling_size_MHz": 1.53, "highest_NQR_line_MHz": 0.432}, "O3": {"Vzz_1e21_V_per_m2": 3.37, "asymmetry": 0.82, "Vzz_axis": "towards a neighbouring Mo", "isotope": "17O", "quadrupole_coupling_size_MHz": 2.09, "highest_NQR_line_MHz": 0.569}, "O4": {"Vzz_1e21_V_per_m2": 4.1, "asymmetry": 0.09, "Vzz_axis": "towards a neighbouring Mo", "isotope": "17O", "quadrupole_coupling_size_MHz": 2.54, "highest_NQR_line_MHz": 0.76}, "O5": {"Vzz_1e21_V_per_m2": 2.26, "asymmetry": 0.48, "Vzz_axis": "towards a neighbouring Mo", "isotope": "17O", "quadrupole_coupling_size_MHz": 1.4, "highest_NQR_line_MHz": 0.403}, "O6": {"Vzz_1e21_V_per_m2": 1.57, "asymmetry": 0.28, "Vzz_axis": "at 19° to its shortest bond (to Mo)", "isotope": "17O", "quadrupole_coupling_size_MHz": 0.971, "highest_NQR_line_MHz": 0.287}}}, "ground_state": {"method": "r²SCAN", "program": "our DFT code", "energy_above_hull_meV_per_atom": 0, "magnetic_order_without_4f_moments": "none"}, "notes_on_the_results": {"notes": ["In 10²¹ V/m², Vzz comes out as −6.1 (asymmetry 0.31) at Sm. That isn't given as a value, since the 4f electrons are frozen as a round shell, which leaves out their own gradient.", "By Löwdin's projections, O1's p orbital along the axis of Vzz holds 1.54 electrons, and the two across it 1.66 each on average; O3's p orbital along the axis of Vzz holds 1.54 electrons, and the two across it 1.67 each on average; O4's p orbital along the axis of Vzz holds 1.54 electrons, and the two across it 1.68 each on average. These counts move charge from anions to cations, so they compare only between sites with like neighbours, and to about 0.03 electron. In our tests an imbalance of under 0.2 electron followed the gradient poorly.", "Where the asymmetry is near 1, Vzz's sign and axis say little.", "The remaining notes are on the crystal's structure and ground state.", "Learned potentials relaxed some other structures of this formula and put them higher, and DFT didn't calculate them, so one may still be lower."]}, "run_times": {"this_property": ["Our DFT code, r²SCAN single point with electric field gradients (34 atoms, 96 k-points): 23 s on 16 vCPUs (AMD EPYC).", "Our DFT code, r²SCAN single point (34 atoms, 96 k-points): 27 s on 16 vCPUs (AMD EPYC).", "Together these used 13 vCPU-minutes."]}}